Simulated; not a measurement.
{"formula": "CsReH2Br8", "space_group": "C2/m", "property": "Bader charges", "method": {"name": "r²SCAN+rVV10, with Bader's analysis of the density", "program": "our DFT code", "known_error": "In our tests on over 100 crystals, our DFT code's and VASP's mean charges of an element differed by 0.01 e in the median, and by about 0.3 e at most, in perchlorates, where our DFT code's match a calculation with all the electrons."}, "notes": ["Sites are numbered by element in the order of the structure's list, and are given only where an element's atoms differ by 0.05 e or more.", "A Bader charge is not an oxidation state: in a salt it's usually smaller, and in an alloy it also counts how the atoms share the space.", "Our own script averages the atoms' charges, and gives any maximum of the density on a bond between two like atoms of a non-metal or metalloid to those atoms.", "Electrons between the atoms, as in an electride, count as an atom's unless the density has a maximum there.", "The values leave out spin–orbit coupling.", "The remaining notes are on the crystal's structure and ground state.", "Without a U, r²SCAN+rVV10 can turn an insulating oxide or halide with moments into a metal.", "The magnetic orders were compared without spin–orbit coupling, which is strong on Re, and can change which is lowest.", "r²SCAN+rVV10 can give a metal moments that are too large, or that the real one lacks, and can choose the wrong order."], "caution": "The crystal's structure or ground state is in some doubt; see the notes after the results.", "values": {"mean_charges_e": {"Cs": 0.87, "Re": 1.57, "H": 0.22, "Br": -0.36}, "charges_of_unlike_sites_e": {"Br1": -0.34, "Br2": -0.28, "Br3": -0.41}, "mean_basin_volumes_Å3": {"Cs": 38.3, "Re": 14.2, "H": 4.5, "Br": 35.4}}, "structure": {"cell": {"a": 11.009, "b": 7.053, "c": 9.507, "beta": 105.22}, "sites": [["Cs", "2a", 0, 0, 0], ["Re", "2c", 0, 0, 0.5], ["H", "4i", 0.2876, 0, 0.7645], ["Br", "4i", 0.2294, 0, 0.5182], ["Br", "4i", 0.3253, 0, 0.9242], ["Br", "8j", 0.0328, 0.2517, 0.688]], "relaxed_in": "r²SCAN+rVV10", "starting_structure": "a calculated one from the Alexandria database"}, "ground_state": {"method": "r²SCAN+rVV10", "program": "our DFT code", "energy_above_hull_meV_per_atom": 36, "magnetic_order": "ferromagnetic", "kind_of_order_is_decided_in_this_method": false}, "notes_on_the_results": {"notes": ["The basins leave out 3% of the cell, where the density is under 0.001 electrons per bohr³.", "The remaining notes are on the crystal's structure and ground state.", "The magnetic order is undecided, since the lowest states are too close to rank with confidence.", "The ground state's Fermi level lies about 0.5 eV below a gap of about 0.5 eV, with 1 hole between them for every 12 atoms.", "Spin–orbit coupling takes the ground state's density of states at the Fermi level from 0.27 to 0.21 per eV per atom."]}, "run_times": {"this_property": ["Our DFT code, r²SCAN+rVV10 single point with Bader charges (12 atoms, 240 k-points, spin-polarised): 36 s on 16 vCPUs (AMD EPYC)."]}}